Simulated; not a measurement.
{"formula": "Hf3TiC2As2", "space_group": "P3m1", "property": "optical response and colour of a metal", "method": {"name": "r²SCAN", "program": "dft", "known_error": "In our tests on 21 metals, its reflectance near 633 nm missed the measured one by 4 percentage points in the median, but by 19 to 28 in copper, TiN and AuAl₂, and in an earlier test by 38 in VN."}, "notes": ["The spectrum is that of independent particles, without local fields or spin–orbit coupling. The free electrons' damping isn't calculated, but taken as 0.1 eV. The transitions between bands are smeared by 0.1 eV, and their lifetimes, which would smooth peaks and dips, are left out.", "A reflectance is a flat surface's at normal incidence, and the colour is that of its mirror reflection in daylight. They and ε are means over polarisations. The film is free-standing and has that mean ε, and the sunlight is AM1.5G. The sphere is far smaller than the wavelength, and a value for a range is a mean over photon energy. The dip is the lowest clear local minimum from 390 to 750 nm, and its place is only rough.", "The lowest plasmon is taken as the first energy at which ε₁ rises through zero with an ε₂ under 2, or under 5 if that zero is sharp. The strongest peak of energy loss can lie far higher. Over 8 eV ε₁ often grazes zero, so the plasmon can be many eV wide, and another zero could have counted. Its energy hasn't been tested against measurement."], "values": {"unscreened_plasma_energy_of_free_electrons_eV": 4.23, "least_unscreened_plasma_energy_over_polarisations_eV": 2.31, "polarisation_of_plasmon_and_onset": "across c", "lowest_plasmon_eV": 20.36, "interband_onset_eV": null, "reflectance_percent": {"450 nm": 40, "550 nm": 41, "633 nm": 42, "650 nm": 43}, "permittivity_at_633_nm": {"ε1": 7.2, "ε2": 14}, "dip_in_reflectance": {"wavelength_nm": 440, "reflectance_percent": 40}, "interband_ε2": {"0.5 eV": 17, "0.75 eV": 11, "1 eV": 9.6, "1.25 eV": 11, "1.5 eV": 13, "2 eV": 14, "3 eV": 14, "5 eV": 10}, "colour_CIELAB": {"L*": 70, "a*": 0, "b*": 1, "C*": 1}, "sunlight_absorbed_by_an_opaque_piece_percent": 52, "daylight_through_a_10_nm_film_percent": 31, "width_of_hyperbolic_range_eV": 0.37, "absorption_of_a_small_sphere_in_water_um2_per_um3": {"400 to 700 nm": 12, "700 to 1350 nm": 7.8}, "mean_interband_ε2_from_800_to_2500_nm": 11}, "structure": {"cell": {"a": 3.401, "c": 12.158}, "sites": [["Hf", "1a", 0, 0, 0], ["Hf", "1a", 0, 0, 0.3072], ["Hf", "1b", "1/3", "2/3", 0.5118], ["Ti", "1b", "1/3", "2/3", 0.8064], ["C", "1c", "2/3", "1/3", 0.4094], ["C", "1c", "2/3", "1/3", 0.9006], ["As", "1a", 0, 0, 0.6667], ["As", "1b", "1/3", "2/3", 0.1538]], "relaxed_in": "r²SCAN", "starting_structure": "a calculated one from the Open Quantum Materials Database"}, "ground_state": {"method": "r²SCAN", "program": "dft", "energy_above_hull_meV_per_atom": 39, "magnetic_order": "none"}, "notes_on_the_results": {"notes": ["The free electrons' plasma energy is 4.23 eV (4.9 across c and 2.3 along c). The plasmon is given for light polarised across c, where the crystal conducts best. That polarisation's ε₁ first rises through zero at 1.35 eV, but with an ε₂ of 11 that is too damped to count as a plasmon. The lowest zero that is sharp, or has little loss, is the plasmon at 20.36 eV.", "Up to 8 eV, the mean ε₂ of the transitions between bands has a local peak of 15 at 3.5 eV. For light polarised across c, the ε₂ of the transitions between bands is already over 1 at 0.3 eV, the lowest energy that is looked at, so no onset is given. A clear window, in which it stays under 1 just above the plasmon, is looked for only where the plasmon lies under 5 eV.", "At 633 nm, depending on the polarisation, it reflects 39% across c and 49% along c, a contrast of 10 points.", "The absorption of a small sphere of it in water has no strong, clear peak between 0.5 and 5 eV, but rises to 47 μm² per μm³ by 5 eV. The sphere's plasmon needs ε₁ near −3.5 and a small ε₂.", "From 0.65 eV to 1.02 eV the crystal is hyperbolic: ε₁ is negative for one polarisation and positive for another, and in both larger in size than ε₂. The loss matters least at 0.74 eV, where ε is −35 + 19i across c and 13 + 7.1i along c. Its lower end is set by the positive ε₁, and just beyond it ε is 5.6 + 6.2i along c. Its upper end is set by the negative ε₁, and just beyond it ε is −11 + 12i across c."]}, "run_times": {"this_property": ["r²SCAN single point with independent-particle optics (8 atoms, 676 k-points, 123 bands, k·p interpolation between the k-points): 1.8 min on 4 vCPUs (AMD EPYC)."]}}